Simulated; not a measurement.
{"formula": "TlSmW2O8", "space_group": "C2/c", "property": "effective masses", "method": {"name": "r²SCAN without spin–orbit coupling or phonons, as the bare bands' conductivity masses, averaged over each edge's carriers at 300 K", "program": "Our DFT code and BoltzTraP2 26.3.1", "known_error": "We have no test with 4f electrons in the core, and in our tests against HSE06 with spin–orbit coupling, r²SCAN's mean masses were 8% off for the electrons of 12 semiconductors and 13% off for the holes of nine, which were mostly too light."}, "notes": ["A carrier's mass is the harmonic mean over directions.", "The distance to the next band is the least at one k-point, among the states within 0.1 eV of the edge.", "Spin–orbit coupling on its heavy atoms can change the masses markedly.", "Real 4f levels, which are left out, can lie within the gap, and then take the place of a band edge.", "Coordinates of k are in the reciprocal axes of the conventional cell.", "The remaining notes are on the crystal's structure and ground state.", "Sm is calculated as trivalent, with its 4f electrons held in the core, so their moment and levels are left out. Its PAW file is pslibrary's, regenerated with an added f projector that was set by agreement with VASP.", "Sm's empty 4f level may really lie below the conduction band, and narrow the gap.", "The gap in r²SCAN is usually too narrow, unless a real 4f level lies inside it.", "The ground state's values with spin–orbit coupling are our DFT code's without it, plus the changes that VASP finds in r²SCAN, since our DFT code can't add it with our PAW files that hold 4f electrons in the core."], "structure": {"cell": {"a": 10.77, "b": 10.604, "c": 7.599, "beta": 130.62}, "sites": [["Tl", "4e", 0, 0.2055, 0.25], ["Sm", "4e", 0, 0.7728, 0.25], ["W", "8f", 0.1944, 0.4991, 0.7334], ["O", "8f", 0.0252, 0.3941, 0.9744], ["O", "8f", 0.1299, 0.0775, 0.6901], ["O", "8f", 0.1885, 0.4285, 0.4402], ["O", "8f", 0.2313, 0.1567, 0.1324]], "relaxed_in": "r²SCAN", "starting_structure": "a measured one from the Crystallography Open Database"}, "values": {"electron_mass_mₑ": 1.9, "electron_masses_by_direction_mₑ": {"at 20° from the normal to the ab plane": 1.0, "at 20° from a": 2.5, "along b": 5.0}, "electron_density_of_states_mass_mₑ": 3.2, "effective_density_of_conduction_states_at_300_K_per_cm3": 1.5e+20, "conduction_bottom_at": "near k = (0.92, 0, −0.73)", "distance_to_the_next_conduction_band_eV": 0.2, "hole_mass_mₑ": 1.7, "hole_masses_by_direction_mₑ": {"along b": 1.5, "at 6° from [10−1]": 1.7, "at 19° from [101]": 2.1}, "hole_density_of_states_mass_mₑ": 1.6, "effective_density_of_valence_states_at_300_K_per_cm3": 5.1e+19, "valence_top_at": "zone-boundary point k = (0, 1, 0)", "distance_to_the_next_valence_band_eV": 0.08}, "ground_state": {"method": "r²SCAN", "program": "our DFT code", "energy_above_hull_meV_per_atom": 0, "magnetic_order_without_4f_moments": "none"}, "run_times": {"this_property": ["Our DFT code, r²SCAN single point with band energies, 5 runs (24 atoms, 3×3×3 k-mesh): from 11 s (bands at 53 k-points) to 31 s (bands at 320 k-points) on 16 vCPUs (AMD EPYC), summing to 2.0 min.", "Our DFT code, r²SCAN single point with band energies (24 atoms, 3×3×3 k-mesh, bands at 1 k-point): 12 s on 4 vCPUs (AMD EPYC).", "BoltzTraP2, band interpolation and Boltzmann transport (24 atoms, 8 bands, 553 irreducible k-points): 7 s on 4 vCPUs (AMD EPYC).", "Together these used 34 vCPU-minutes."]}}